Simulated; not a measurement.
{"formula": "C15H19NO2", "space_group": "P-1", "property": "relaxed structure and formation energy", "method": {"name": "r²SCAN+rVV10", "program": "dft", "known_error": "On molecular and organic crystals with hydrogen in our tests, none with a Hubbard U, it put 14 formation energies 0.1 eV per atom below their measured enthalpies, and made volumes 5% too small, on average. Its competing phases and elements may have used any of our builds. Put on one zero, their energies agreed within 0.13 meV per atom in nine of ten, but about one magnetic run in fifty ended in another state."}, "notes": ["The hull is built from a list of measured and predicted phases of these elements, in the same method. Most of those were relaxed by a learned potential and then loosely by DFT, which in a few left the potential's cell as it was.", "The formation energy leaves out zero-point energy, which matters with so much hydrogen.", "The cohesive energy is relative to free atoms, and not to free molecules.", "An organic compound can lie far above the hull and still keep, since its bonds change only over high barriers.", "The groups are judged by their atoms' distances, and leave out bonds to metals.", "A label such as C1 counts that element's sites, in the structure's order.", "The formation energy is relative to graphite, H₂ molecules, O₂ molecules and N₂ molecules.", "Our list of phases has no other structure of this formula, so none was compared.", "In a crystal of molecules, the gap in r²SCAN+rVV10 was typically 35 to 45% narrower than by G₀W₀ in our tests."], "values": {"formation_energy_eV_per_atom": -0.154, "energy_above_hull_meV_per_atom": 165, "cohesive_energy_eV_per_atom": 4.76, "band_gap_eV": 4.75, "gap_is_direct": true, "least_direct_gap_eV": 4.75, "density_g_per_cm3": 1.41, "volume_Å3_per_atom": 7.79, "magnetic_order": "none", "covalent_groups_of_non_metals_per_formula_unit": {"C15H19NO2": 1}, "dimensions_of_bonding": 0, "is_polar": false, "nearest_neighbours_Å": {"C–H": 1.08, "C–O": 1.23, "C–N": 1.36}, "neighbours": {"C1 and C3": "1 H at 1.08 Å and 2 C (1 at 1.34 and 1 at 1.51 Å) (C–C–C 107 to 108°)", "C2, C6, C8 and C12": "1 H at 1.09 Å and 3 C at 1.51 to 1.57 Å", "C4, C7, C9, C13 and C15": "2 H at 1.09 to 1.10 Å (107 to 110° apart) and 2 C at 1.51 to 1.54 Å (C–C–C 94 to 106°)", "C5": "2 H at 1.09 and 1.10 Å (109° apart), 1 O at 1.43 Å and 1 C at 1.53 Å (O–C–C 112°)", "C10": "1 O at 1.23 Å, 1 N at 1.36 Å and 1 C at 1.51 Å", "C11": "1 H at 1.09 Å, 1 N at 1.45 Å and 2 C at 1.56 Å", "C14": "1 O at 1.41 Å, 1 N at 1.47 Å and 2 C at 1.54 and 1.56 Å", "H1, H2, H3, H4, H5, H6, H7, H8, H9, H10, H11, H12, H13, H14, H15, H16, H17, H18 and H19": "1 C at 1.08 to 1.10 Å", "O1": "1 C at 1.23 Å", "O2": "2 C at 1.41 and 1.43 Å (111° apart)", "N": "3 C (1 at 1.36, 1 at 1.45 and 1 at 1.47 Å)"}, "lowest_mixture_of_other_formulas": [{"formula": "CH4", "space_group": "I-43m", "share_of_atoms": 0.405, "formation_energy_eV_per_atom": -0.258, "structure_is_from": "the Materials Project"}, {"formula": "C", "share_of_atoms": 0.324}, {"formula": "NH3·H2O", "space_group": "Pbca", "share_of_atoms": 0.189, "formation_energy_eV_per_atom": -0.675}, {"formula": "H2O", "space_group": "R-3", "share_of_atoms": 0.081, "formation_energy_eV_per_atom": -1.067, "structure_is_from": "the Materials Project"}], "energy_above_that_mixture_meV_per_atom": 165}, "structure": {"cell": {"a": 7.972, "b": 8.529, "c": 9.379, "alpha": 99.74, "beta": 98.19, "gamma": 110.06}, "sites": [["C", "2i", -0.0049, 0.3088, 0.1616], ["C", "2i", 0.066, 0.2547, 0.2959], ["C", "2i", 0.1126, 0.3161, 0.0717], ["C", "2i", 0.1542, 0.1355, 0.2245], ["C", "2i", 0.2167, 0.5778, 0.4364], ["C", "2i", 0.2428, 0.4093, 0.3877], ["C", "2i", 0.2548, 0.1841, 0.7262], ["C", "2i", 0.2625, 0.267, 0.1444], ["C", "2i", 0.2864, 0.7537, 0.1981], ["C", "2i", 0.3469, 0.3767, 0.7552], ["C", "2i", 0.3796, 0.4131, 0.2837], ["C", "2i", 0.3894, 0.1103, 0.6691], ["C", "2i", 0.3981, 0.8763, 0.1153], ["C", "2i", 0.4307, 0.7312, 0.3122], ["C", "2i", 0.4422, -0.0036, 0.7622], ["H", "2i", 0.0322, 0.7962, 0.6374], ["H", "2i", 0.0556, 0.019, 0.1469], ["H", "2i", 0.1136, 0.3642, 0.9717], ["H", "2i", 0.1182, 0.6485, 0.8491], ["H", "2i", 0.1047, 0.586, 0.3592], ["H", "2i", 0.124, 0.1438, 0.6479], ["H", "2i", 0.1862, 0.5887, 0.5467], ["H", "2i", 0.1902, 0.6325, 0.1267], ["H", "2i", 0.2093, 0.8148, 0.2594], ["H", "2i", 0.2414, 0.1029, 0.3058], ["H", "2i", 0.2229, 0.1487, 0.8286], ["H", "2i", 0.2945, 0.3735, 0.4864], ["H", "2i", 0.3467, 0.2289, 0.0748], ["H", "2i", 0.3276, 0.9189, 0.8032], ["H", "2i", 0.3183, 0.9364, 0.0567], ["H", "2i", 0.3407, 0.0461, 0.5516], ["H", "2i", 0.4456, 0.8056, 0.0318], ["H", "2i", 0.4854, 0.3729, 0.3341], ["H", "2i", 0.4874, 0.9079, 0.6945], ["O", "2i", 0.2755, 0.4813, 0.7844], ["O", "2i", 0.3811, 0.7234, 0.4503], ["N", "2i", 0.4774, 0.5822, 0.2608]], "relaxed_in": "r²SCAN+rVV10", "before_relaxation": {"source": "a measured one from the Crystallography Open Database", "space_group": "P-1", "cell": {"a": 8.134, "b": 8.724, "c": 9.748, "alpha": 100.48, "beta": 98.28, "gamma": 109.75}, "sites": [["C", "2i", 0.0009, 0.3162, 0.1676], ["C", "2i", 0.0721, 0.2653, 0.2969], ["C", "2i", 0.112, 0.3204, 0.0806], ["C", "2i", 0.1533, 0.1449, 0.2256], ["C", "2i", 0.2241, 0.5821, 0.4309], ["C", "2i", 0.2466, 0.4149, 0.3839], ["C", "2i", 0.259, 0.1964, 0.7242], ["C", "2i", 0.2589, 0.2717, 0.1483], ["C", "2i", 0.2949, 0.7532, 0.2014], ["C", "2i", 0.3516, 0.3834, 0.7546], ["C", "2i", 0.3775, 0.414, 0.2818], ["C", "2i", 0.3882, 0.1201, 0.6709], ["C", "2i", 0.4053, 0.8692, 0.1221], ["C", "2i", 0.4347, 0.7286, 0.3105], ["C", "2i", 0.4366, 0.0083, 0.7605], ["H", "2i", 0.0155, 0.7813, 0.6477], ["H", "2i", 0.064, 0.0438, 0.1602], ["H", "2i", 0.1012, 0.3484, 0.9931], ["H", "2i", 0.1023, 0.6597, 0.8478], ["H", "2i", 0.1292, 0.5872, 0.3613], ["H", "2i", 0.1489, 0.1583, 0.6519], ["H", "2i", 0.1888, 0.5885, 0.522], ["H", "2i", 0.2166, 0.6466, 0.1363], ["H", "2i", 0.2227, 0.804, 0.2495], ["H", "2i", 0.23, 0.1163, 0.2939], ["H", "2i", 0.2301, 0.1637, 0.8104], ["H", "2i", 0.2911, 0.3847, 0.4699], ["H", "2i", 0.3235, 0.23, 0.0826], ["H", "2i", 0.3372, 0.9514, 0.8004], ["H", "2i", 0.3378, 0.9271, 0.0779], ["H", "2i", 0.3416, 0.0588, 0.5701], ["H", "2i", 0.4445, 0.8075, 0.049], ["H", "2i", 0.4667, 0.3751, 0.3266], ["H", "2i", 0.47, 0.9249, 0.7035], ["O", "2i", 0.2845, 0.4878, 0.7846], ["O", "2i", 0.3868, 0.7236, 0.4447], ["N", "2i", 0.4766, 0.5798, 0.2602]]}}, "measured": ["Measured at 294 K: a = 8.134 Å, b = 8.724 Å, c = 9.748 Å, α = 100.48°, β = 98.28° and γ = 109.75° (Acta Crystallographica C, 1999; COD 2008822). The relaxed volume is 7.7% smaller. In the measured cell, the relaxed fractional coordinates put every atom but H within 0.13 Å of its measured place, and every H within 0.29 Å. A measured place of H is often rough, above all where it was found with X-rays, which hardly see H and put it too near the atom that it is bonded to."], "notes_on_the_results": {"notes": ["DFT reaches this structure both by itself and after a learned potential has taken the relaxation's first steps. No distortion of lower symmetry was looked for, except any that an order of spins or orbitals brings, so the crystal may be unstable against one.", "Its volume ends 8% smaller than in the measured structure from which it began. The calculation leaves out thermal and zero-point expansion.", "The strongest bonds, judged by their lengths, form separate C₁₅H₁₉O₂N groups, and the shortest contact between those is H–H at 2.13 Å. Between atoms other than H it is C–O at 3.28 Å.", "No moments survive from a start with parallel spins.", "The band gap is direct, at the zone-boundary point k = (0.5, 0, −0.5). The valence bands are as high at Γ, to within 0.01 eV. Here k is in the reciprocal axes of the conventional cell."]}, "run_times": {"relaxation_and_ground_state": ["The learned potential PET-MAD, first guess at the structure, which DFT may not use (74 atoms): 42 s on 4 vCPUs (Intel Xeon).", "r²SCAN+rVV10 single point, 2 runs (74 atoms, 18 k-points, spin-polarised): 13 to 15 s each on 16 vCPUs (AMD EPYC).", "r²SCAN+rVV10 relaxation, 4 runs (74 atoms): from 16 s (18 k-points, 5 steps) to 27 s (18 k-points, 14 steps) on 16 vCPUs (AMD EPYC), summing to 87 s.", "r²SCAN+rVV10 single point with band energies, 3 runs (74 atoms, 18 k-points): from 17 s (bands at 38 k-points) to 29 s (bands at 107 k-points) on 16 vCPUs (AMD EPYC), summing to 63 s.", "Together these used 50 vCPU-minutes."]}}